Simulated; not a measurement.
{"formula": "ZrOTe", "space_group": "P4/nmm", "property": "point defect", "of": {"defect": "Te vacancy"}, "method": {"name": "r²SCAN+rVV10 supercell at one k-point, searched from several starting structures in PBEsol, corrected for its size, and set against HSE06's band edges", "program": "VASP 6.6.1, with our DFT code for the band edges and the permittivity, and pydefect 0.10.1 for the correction", "known_error": "Seven anion vacancies' levels were 0.6 eV from measured ones on average; formation energies were 0.5 eV off for Schottky and Frenkel pairs, nearly all in halides, and a like calculation of neutral oxygen vacancies was 0.8 eV off."}, "notes": ["Charges from +2 to 0 were calculated, in a supercell of 48 atoms whose images lie 10.3 Å apart. There, at one mean-value k-point, away from Γ, VASP relaxed five defect structures with PBEsol, and then, with r²SCAN+rVV10, the best at each charge that the defect held. A relaxation stops, often at its first step in the second functional, once it is predicted to gain under 4 meV more in the first or 8 meV in the second, and that gain is counted. One that runs out of steps may have up to 50 meV left. The size correction (after Kumagai and Oba) uses a static permittivity of 11 to 24 by axis.", "The remaining notes are on the crystal's structure and ground state.", "With spin–orbit coupling a gap in r²SCAN+rVV10 is usually too narrow, so it needn't be nearer the real one than the gap without."], "caution": "Some of these results are doubtful; see the notes after them.", "values": {"host_band_gap_eV": 1.29, "stable_charges": [2, 0], "further_charges_may_be_stable": true, "transition_levels": [{"charges": "+2/0", "above_valence_band_eV": 0.91, "below_conduction_band_eV": 0.38}], "formation_energy_with_fermi_level_at_valence_band_top_eV": {"+2": -0.05, "0": 1.77}, "formation_energy_with_fermi_level_in_mid_gap_eV": 1.24, "growth_for_these_energies": {"favours_the_defect": "most", "chemical_potentials_from_elements_at_0_K_eV": {"Te": -0.91}, "in_equilibrium_with": ["the phases into which the crystal would decompose, in its place", "solid ZrTe₂ from the Materials Project", "solid Zr₅Te₈ (structure by analogy)"]}, "opposite_growth": {"chemical_potentials_from_elements_at_0_K_eV": {"Te": -0.15}, "in_equilibrium_with": ["the phases into which the crystal would decompose, in its place", "solid ZrTe₂ from the Materials Project", "solid ZrTe₃ from the Materials Project"], "adds_to_formation_energy_eV": 0.75}}, "structure": {"origin_choice": 2, "cell": {"a": 3.646, "c": 8.987}, "sites": [["Zr", "2c", 0.25, 0.25, 0.1334], ["O", "2a", 0.75, 0.25, 0], ["Te", "2c", 0.25, 0.25, 0.6818]], "relaxed_in": "r²SCAN+rVV10", "starting_structure": "a calculated one from the Alexandria database"}, "ground_state": {"method": "r²SCAN+rVV10", "program": "our DFT code", "energy_above_hull_meV_per_atom": 21, "magnetic_order": "none"}, "notes_on_the_results": {"notes": ["Aligned by the mean electrostatic potential, HSE06's valence-band top lies 0.21 eV below r²SCAN+rVV10's, and its conduction-band bottom 0.25 eV above r²SCAN+rVV10's, whose gap is 0.84 eV with the supercell's settings. These values leave out spin–orbit coupling, which narrows the ground state's gap by 0.23 eV. Unless it is said below, a deep level stays put while those edges move, so its depth changes by that edge's shift.", "The level (+2/0) is where those two charges cross, but the charge +1 may be stable between them, since not every starting structure settled in the search for a distortion that traps its electron. The charge of 0 may not be stable at all, since the state at a charge of +1 may lie lower.", "At a charge of +2, its 4 nearest Zr (at first 3.07 Å away) move about 0.15 Å outwards, its 4 nearest O (at first 3.39 Å away) move about 0.05 Å inwards, and its 4 nearest Te (at first 3.65 Å away) move about 0.25 Å inwards. At a charge of 0, its 4 nearest Zr (at first 3.07 Å away) move by under 0.05 Å on average, its 4 nearest O (at first 3.39 Å away) move about 0.05 Å outwards, and its 4 nearest Te (at first 3.65 Å away) move about 0.2 Å inwards.", "These energies put the crystal 21 meV per atom above its competing phases of other formulas, which is within the functional's error, so it is taken as level with them, which narrows the chemical potentials' range or fixes them.", "No run was made at a negative charge, since the search stops where PBEsol shows no level of the defect's own for more electrons, so such a state isn't ruled out. Not every starting structure settled in the search for a distortion that traps an electron at a charge of +2, so a lower state at a charge of +1 may have been missed.", "These further numbers aren't settled. With a calculated band mass of 1.1 free-electron masses, a hydrogen-like model would bind the electron at a charge of +1 by roughly 0.17 eV.", "O₂ is taken as no richer than at 1000 K and 1 bar, and all else is at 0 K. With the Fermi level less than 0.03 eV above the valence-band top its energy is below zero, so it would form until it had pushed the Fermi level back.", "The remaining notes are on the crystal's structure and ground state.", "At its size, the gap in r²SCAN+rVV10 is typically 20 to 40% too narrow, by our tests, and can be under half the real one."]}, "run_times": {"this_property": ["Our DFT code, r²SCAN single point, 2 runs (6 atoms): 6 s (100 k-points) and 6 s (294 k-points) on 4 vCPUs (AMD EPYC).", "Our DFT code, r²SCAN single point with band energies, 2 runs (6 atoms, 196 k-points): 7 s (bands at 17 k-points) and 11 s (bands at 123 k-points) on 4 vCPUs (AMD EPYC).", "Our DFT code, HSE06 single point with band energies (6 atoms, 128 k-points, bands at 2 k-points): 37 s on 16 vCPUs (Intel Xeon).", "Our DFT code, r²SCAN single point with band energies (6 atoms, 144 k-points, bands at 4 k-points): 7 s on 4 vCPUs (Intel Xeon).", "Our DFT code, r²SCAN DFPT Γ-point phonons, permittivity and Born charges with their ground state (6 atoms, 196 k-points, 1,176-point k-mesh for the density and further k-points of its own for the field's response): 56 s on 16 vCPUs (Intel Xeon).", "pydefect, finite-size charge corrections, 4 runs: 2 s each on 4 vCPUs (AMD EPYC), summing to 8 s.", "Its runs, timed or not, include those on the perfect crystal, and any on an element, but not those behind its hull of competing phases."]}}